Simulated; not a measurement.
{"formula": "Ca4MgSi2N6", "space_group": "Fddd", "property": "point defect", "of": {"defect": "interstitial H"}, "method": {"name": "r²SCAN supercell at one k-point, searched from several starting structures in PBEsol, corrected for its size, and set against HSE06's band edges", "program": "VASP 6.6.1, with our DFT code for the band edges and the permittivity, and pydefect 0.10.1 for the correction", "known_error": "Hydrogen's levels were 0.07 eV from measured ones on average in eight semiconductors, though in wide gaps it came out deep where a shallow state is also seen; formation energies were 0.5 eV off for Schottky and Frenkel pairs, nearly all in halides, and a like calculation of neutral oxygen vacancies was 0.8 eV off."}, "notes": ["Charges from +1 to −1 were calculated, in a supercell of 78 atoms whose images lie 9.6 Å apart. There, at one mean-value k-point, away from Γ, VASP relaxed twelve defect structures with PBEsol, and then, with r²SCAN, the best at each charge that the defect held. A relaxation stops, often at its first step in the second functional, once it is predicted to gain under 4 meV more in the first or 8 meV in the second, and that gain is counted. One that runs out of steps may have up to 50 meV left. The size correction (after Kumagai and Oba) uses a static permittivity of 13 to 35 by axis.", "Only its likeliest places were calculated, so a lower one may have been missed. Only the nearest neighbours are listed, so longer bonds may be left out. HSE06 often makes so wide a gap too narrow, by a few tenths of an eV or, in the widest, by over 2 eV, so levels may lie further from one edge or both than is given, and one just inside the true gap may be missed. The edges' error also passes into the formation energies of charged states, and of those with a shallow or localised carrier.", "The remaining notes are on the crystal's structure and ground state.", "The gap in r²SCAN is typically 20 to 30% too narrow, by our tests."], "structure": {"origin_choice": 2, "cell": {"a": 7.559, "b": 9.624, "c": 19.273}, "sites": [["Ca", "16g", 0.125, 0.125, 0.2876], ["Ca", "16g", 0.125, 0.125, 0.4729], ["Mg", "8a", 0.125, 0.125, 0.125], ["Si", "16e", 0.4682, 0.125, 0.125], ["N", "16f", 0.125, 0.4852, 0.125], ["N", "32h", 0.0884, 0.371, 0.4481]], "relaxed_in": "r²SCAN", "starting_structure": "a guess, made by putting other elements into another crystal's structure, and relaxing or resizing it with learned potentials"}, "values": {"host_band_gap_eV": 3.65, "stable_charges": [1, -1], "transition_levels": [{"charges": "+1/-1", "above_valence_band_eV": 2.25, "below_conduction_band_eV": 1.39}], "formation_energy_with_fermi_level_at_valence_band_top_eV": {"+1": -0.63, "-1": 3.88}, "formation_energy_with_fermi_level_in_mid_gap_eV": 1.19, "growth_for_these_energies": {"favours_the_defect": "most", "chemical_potentials_from_elements_at_0_K_eV": {"H": -0.71}, "in_equilibrium_with": ["H₂ gas at 1000 K and 1 bar"]}}, "ground_state": {"method": "r²SCAN", "program": "our DFT code", "energy_above_hull_meV_per_atom": 0, "magnetic_order": "none"}, "notes_on_the_results": {"notes": ["Aligned by the mean electrostatic potential, HSE06's valence-band top lies 0.52 eV below r²SCAN's, and its conduction-band bottom 0.07 eV above r²SCAN's, whose gap is 3.05 eV with the supercell's settings. Unless it is said below, a deep level stays put while those edges move, so its depth changes by that edge's shift.", "The level (+1/−1) takes more than one electron at once (negative U), and there the charge 0 lies 0.41 eV higher with its electron self-trapped (and its self-interaction taken out).", "At a charge of +1, it has 1 N at 1.03 Å. At a charge of −1, it has 1 Mg at 1.79 Å and 2 Ca at 2.20 to 2.34 Å.", "The following capture's numbers are only for information, and aren't settled, since one of its two states is never stable. At a charge of 0 the defect can capture a hole from the valence-band top, which frees 2.67 eV. The atoms then move, by 2.4 amu^½ Å in mass-weighted distance, and give 1.41 eV to phonons, so the emission peaks at 1.25 eV. Of that relaxation, 0.31 eV is the correction for the cell's size, mostly for the ions' polarisation beyond it. The motion and its forces are only those within the cell. By the forces that set off that motion, the phonons' mean energy is 167 meV, and so the Huang–Rhys factor is 8.4. That makes the band 1.15 eV wide at half its height in the cold, and 1.15 eV at 300 K. The two states' parabolas cross 0.28 eV up, which is the classical barrier to capture without light. Any error in HSE06's gap passes into these energies. This capture is at the level (+1/0), 2.67 eV above the valence-band top and 0.98 eV below the conduction-band bottom. That isn't among the levels above, since the state at a charge of 0 misses being stable by 0.41 eV where it comes nearest. In that state the electron traps itself. 31% of its orbital is on one N, with 11% on one H, 7% on another N and 6% on one Mg, up to 4.4 Å away. The first N's bond to H, of 1.03 Å, lengthens by 0.16 Å, its 2 bonds to Si, of 1.87 Å, shorten by 0.08 Å, and its 3 bonds to Ca, of 2.73 to 2.92 Å, change by between −0.07 and +0.06 Å. The N moves 0.22 Å relative to those neighbours.", "With the Fermi level at the valence-band top, the formation energy is 2.04 eV at a charge of 0. By these runs that charge is never stable.", "H₂ is taken as no richer than at 1000 K and 1 bar, and all else is at 0 K. With the Fermi level less than 0.63 eV above the valence-band top its energy is below zero, so it would form until it had pushed the Fermi level back."]}, "run_times": {"this_property": ["Our DFT code, r²SCAN single point (26 atoms, 32 k-points): 11 s on 4 vCPUs (AMD EPYC).", "Our DFT code, HSE06 single point with band energies (26 atoms, 3×3×3 k-mesh, bands at 4 k-points): 97 s on 16 vCPUs (AMD EPYC).", "Our DFT code, r²SCAN single point with band energies (26 atoms, 63 k-points, bands at 4 k-points): 18 s on 4 vCPUs (AMD EPYC).", "Our DFT code, r²SCAN DFPT Γ-point phonons, permittivity and Born charges with their ground state (26 atoms, 32 k-points, further k-points of its own for the field's response): 43 s on 16 vCPUs (AMD EPYC).", "pydefect, finite-size charge corrections, 18 runs: 3 to 7 s each on 4 vCPUs (AMD EPYC), summing to 64 s.", "Its runs, timed or not, include those on the perfect crystal, and any on an element, but not those behind its hull of competing phases."]}}